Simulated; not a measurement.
{"formula": "Tl2PbBeCl6", "space_group": "R3", "property": "effective masses", "method": {"name": "r²SCAN+rVV10 without spin–orbit coupling or phonons, as the bare bands' conductivity masses, averaged over each edge's carriers at 300 K", "program": "The DFT code and BoltzTraP2 26.3.1"}, "notes": ["A carrier's mass is the harmonic mean over directions.", "The distance to the next band is the least at one k-point, among the states within 0.1 eV of the edge.", "Spin–orbit coupling on its heavy atoms can change the masses markedly.", "Coordinates of k are in the reciprocal axes of the conventional cell.", "The remaining notes are on the crystal's structure and ground state.", "Without spin–orbit coupling, the gap in r²SCAN+rVV10 of a halide of Tl or Pb is typically about 10% too narrow.", "With spin–orbit coupling a gap in r²SCAN+rVV10 is usually too narrow, so it needn't be nearer the real one than the gap without."], "caution": "Some of these results are doubtful; see the notes after them.", "structure": {"cell": {"a": 7.356, "c": 19.475}, "sites": [["Tl", "3a", 0, 0, 0], ["Tl", "3a", 0, 0, 0.4835], ["Pb", "3a", 0, 0, 0.7078], ["Be", "3a", 0, 0, 0.2651], ["Cl", "9b", -0.0095, 0.5835, 0.4457], ["Cl", "9b", 0.044, 0.4468, 0.9381]], "relaxed_in": "r²SCAN+rVV10", "starting_structure": "a calculated one from the Alexandria database"}, "values": {"electron_mass_mₑ": 1.9, "electron_masses_by_direction_mₑ": {"in the ab plane": 2.2, "along c": 1.6}, "electron_density_of_states_mass_mₑ": 1.8, "effective_density_of_conduction_states_at_300_K_per_cm3": 6.2e+19, "conduction_bottom_at": "zone-boundary point k = (0, 0, 1.5)", "distance_to_the_next_conduction_band_eV": 0.41, "hole_mass_mₑ": 4.5, "hole_masses_by_direction_mₑ": {"in the ab plane": 5.6, "along c": 3.2}, "hole_density_of_states_mass_mₑ": 4.2, "effective_density_of_valence_states_at_300_K_per_cm3": 2.2e+20, "valence_top_at": "zone-boundary point k = (0, 0, 1.5)", "distance_to_the_next_valence_band_eV": 0.23}, "ground_state": {"method": "r²SCAN+rVV10", "program": "dft", "energy_above_hull_meV_per_atom": 123, "magnetic_order": "none"}, "notes_on_the_results": {"notes": ["The remaining notes are on the crystal's structure and ground state.", "The crystal's relaxation moved far from the starting structure."], "on_the_method": {"known_error": "We have no test on bands as narrow as its holes', whose masses depend strongly on the functional, and whose real carriers often hop as small polarons."}}, "run_times": {"this_property": ["r²SCAN+rVV10 single point with band energies, 2 runs (10 atoms, 3×3×3 k-mesh): 8 s (bands at 14 k-points) and 13 s (bands at 40 k-points) on 4 vCPUs (Intel Xeon).", "r²SCAN+rVV10 single point with band energies, 3 runs (10 atoms, 3×3×3 k-mesh): from 23 s (bands at 261 k-points) to 57 s (bands at 320 k-points) on 16 vCPUs (Intel Xeon), summing to 1.7 min.", "BoltzTraP2, band interpolation and Boltzmann transport (10 atoms, 5 bands, 295 irreducible k-points): 6 s on 4 vCPUs (AMD EPYC).", "Together these used 30 vCPU-minutes."]}}